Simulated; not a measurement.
{"material": "amorphous SiO₂/largely crystalline HfO₂ with an oxide layer of 75% Pb and 25% V", "family": "dipole layers between amorphous silica and largely crystalline hafnia", "design": {"dopant": "Pb", "codopant": "V", "share": 25}, "added_cations_1e14_per_cm2": {"Pb": 5.44, "V": 1.81}, "method": "Learned potentials made this structure. NEP89 quenched the two films, and PET-MAD relaxed them, and then, with every mass set to 25 u, melted the middle of the stack at 5000 K, held it at 3200 K for 4.5 ps, cooled it to 1400 K in 9 ps and then to 100 K, and relaxed it. r²SCAN at 500 eV (PAW, Γ point, dipole correction) then relaxed it for up to 12 steps, towards 0.12 eV/Å. Atoms tagged 0 stayed where the potentials put them, and those tagged 2 moved as one body. The undoped stacks' and crystalline oxides' values were calculated beforehand in the DFT code, with the same PAW files. A threshold shift is the vacuum step of a blank, which is the same stack with a layer of HfO₂, less this stack's.", "check_against_measurements": "This method missed its check: for six elements, differences between mean shifts were 0.32 V off, where 0.25 was allowed and predicting no change gives 0.44. That supports a large change's direction, and not its size. The other quantities are unchecked. No measured shift was compared for Pb. No measured shift was compared for V.", "limits": "There is no silicon channel, gate metal or fixed charge, and the layer was put at the interface by hand. The potentials have no explicit long-range electrostatics. PET-MAD's energies favour large dipoles more than r²SCAN's do, so it probably exaggerates differences between layers. The slab's free faces can set its gap. The melt's height is fixed by an assumed volume for each oxide, which the added thickness mostly repeats.", "note": "This is one small glass. Its step scatters from glass to glass by 0.6 to 1.2 V, depending on the layer, so only the mean of many is a prediction. A state's shares are as the DFT code divides it among the atoms, and another division would give other shares.", "zero_of_the_shifts": "The blank only adds HfO₂ to HfO₂, which should shift nothing, yet its vacuum step lies 0.26 ± 0.05 V from that of the stack with no layer, for an unknown cause. So the zero of these shifts is unsure by about that much, and those from the blank were mostly more negative than the measured ones.", "threshold_shift_of_all_cells_V": {"mean": -0.784, "standard_error": 0.07, "cells": 127, "mean_from_the_stack_with_no_layer": -0.523}, "r2SCAN": {"vacuum_step_hafnia_less_silica_eV": -0.348, "slab_gap_eV": 2.896, "highest_filled_state_shares": {"O": 0.74, "Si": 0.0, "Hf": 0.03, "Pb": 0.22, "V": 0.0}, "lowest_empty_state_shares": {"O": 0.27, "Si": 0.0, "Hf": 0.03, "Pb": 0.11, "V": 0.58}, "threshold_shift_V": -1.513, "largest_force_left_eV_per_angstrom": 0.108, "dopants": {"Pb": {"effective_coordination_number": 3.4, "oxygen_bond_angstrom": 2.355, "share_of_its_oxygens_on_Si": 0.17, "share_of_its_oxygens_on_Hf": 0.72}, "V": {"effective_coordination_number": 3.97, "oxygen_bond_angstrom": 1.736, "share_of_its_oxygens_on_Si": 0.11, "share_of_its_oxygens_on_Hf": 0.56}}, "Si_O_Si_bridges": 46, "oxygens_on_one_Si": 4, "O_O_bonds": 0}, "structure_from_the_learned_potentials": {"cell_angstrom": [10.5, 10.5, 30.0], "elements": "O O O O Si O Si O O O O O Si O O Si Si Si O Si Si O O O Si O Si O O Si O O O Si O O O O O Si Si O O Si O O O O O Si Si O O O O O O Si Si O Si O O O Si Si O O Si O O Si O Hf Hf O O O O O O O O O O O O Hf O O Hf Hf O O O Hf Hf O O Hf O Hf Hf O Hf Hf Hf Hf O O Hf O Hf O O O O O O O O O O Hf O O O O Hf Hf Hf Hf O O O O Hf O Hf O O Hf O O Pb O O Pb O V O O O V Pb O Pb O Pb Pb O O O", "tags": "0100111100100001010001101111000100100000111011001000101111110001101011012121122222111221122212221112111211211122221211112111212221121222222121111111111111111111111", "positions_angstrom": [[7.958, 3.794, 7.809], [6.216, 8.507, 10.208], [5.118, 6.359, 5.509], [9.864, 5.05, 6.258], [2.935, 9.62, 9.73], [0.953, 2.773, 10.022], [4.415, 4.474, 10.294], [6.249, 10.106, 12.206], [9.252, 0.925, 7.961], [0.346, 1.408, 5.828], [4.185, 3.942, 11.814], [6.62, 9.999, 7.823], [1.799, 3.466, 8.772], [5.679, 4.941, 7.598], [5.818, 0.955, 5.65], [9.02, 7.953, 12.321], [1.825, 1.175, 6.505], [6.239, 8.513, 11.871], [1.164, 7.209, 6.716], [4.845, 2.131, 6.201], [5.746, 4.946, 5.965], [5.913, 3.947, 9.824], [6.004, 2.102, 11.949], [1.703, 10.051, 6.511], [0.872, 1.256, 10.592], [7.094, 9.039, 18.603], [0.846, 6.449, 11.829], [5.816, 3.818, 13.973], [5.318, 7.782, 7.839], [0.31, 5.913, 7.29], [3.46, 8.271, 6.164], [0.556, 1.336, 12.224], [8.858, 8.914, 8.99], [5.643, 9.071, 8.772], [3.202, 8.604, 10.916], [2.117, 8.838, 8.59], [7.311, 4.863, 5.501], [4.976, 3.59, 5.449], [1.847, 2.175, 7.793], [2.095, 8.552, 6.991], [9.663, 7.564, 9.584], [9.633, 9.464, 12.498], [7.565, 0.63, 10.102], [9.296, 1.217, 6.331], [0.721, 4.868, 11.743], [3.273, 3.845, 9.325], [4.357, 10.012, 9.09], [9.771, 6.56, 8.316], [8.694, 7.293, 10.848], [6.4, 3.652, 8.282], [5.002, 7.804, 6.239], [8.697, 2.614, 5.755], [0.596, 7.346, 10.428], [8.28, 0.032, 5.782], [10.163, 0.314, 10.151], [8.383, 1.245, 12.486], [4.153, 6.084, 10.429], [8.852, 0.038, 9.248], [7.039, 0.91, 11.641], [2.378, 6.735, 12.376], [6.719, 10.214, 6.186], [3.318, 1.574, 5.927], [5.481, 2.404, 7.711], [9.933, 0.773, 14.526], [9.761, 0.527, 12.974], [8.514, 4.124, 6.313], [2.242, 0.466, 10.283], [6.064, 8.851, 5.561], [4.955, 2.956, 12.88], [7.481, 7.971, 12.813], [1.253, 4.799, 8.023], [3.685, 7.202, 11.531], [6.304, 2.353, 22.727], [8.738, 9.256, 20.357], [7.768, 2.35, 24.12], [4.715, 7.775, 17.421], [9.857, 4.119, 20.712], [1.05, 5.853, 22.73], [1.051, 9.358, 22.727], [1.053, 2.356, 22.737], [9.026, 9.366, 22.529], [3.815, 7.607, 24.486], [9.872, 5.929, 18.659], [6.061, 3.789, 16.859], [1.458, 1.61, 16.409], [6.621, 4.098, 24.549], [3.778, 9.367, 22.531], [5.954, 7.324, 19.19], [5.051, 3.9, 20.863], [3.813, 4.105, 24.497], [5.191, 7.601, 23.021], [7.773, 5.85, 24.119], [7.156, 5.584, 19.316], [1.376, 7.606, 24.539], [9.029, 2.354, 22.538], [5.185, 0.603, 23.019], [10.067, 1.873, 16.316], [4.672, 5.673, 18.638], [9.866, 9.06, 18.698], [10.435, 0.606, 23.022], [5.095, 0.667, 20.89], [5.825, 4.04, 18.966], [3.708, 9.503, 20.471], [6.626, 7.601, 24.545], [0.781, 4.295, 18.845], [6.159, 0.759, 19.088], [7.773, 9.355, 24.116], [3.635, 2.382, 20.514], [7.753, 0.481, 20.344], [4.688, 2.297, 18.805], [2.523, 5.853, 24.116], [6.3, 9.352, 22.73], [2.522, 2.354, 24.124], [9.061, 4.105, 24.493], [2.031, 3.158, 19.756], [1.369, 0.603, 24.548], [10.19, 0.582, 20.793], [5.769, 0.712, 17.09], [4.918, 7.816, 20.77], [7.295, 2.65, 19.324], [9.06, 0.602, 24.494], [10.176, 7.527, 20.838], [2.007, 5.915, 19.208], [8.812, 5.982, 20.442], [6.618, 0.603, 24.545], [4.614, 9.879, 18.73], [3.811, 0.606, 24.493], [1.372, 4.107, 24.551], [10.438, 7.606, 23.017], [9.015, 2.195, 20.286], [0.799, 7.542, 18.929], [10.437, 4.103, 23.025], [7.599, 7.62, 20.642], [9.028, 5.856, 22.533], [9.065, 7.607, 24.486], [3.78, 5.851, 22.533], [2.522, 9.358, 24.114], [3.778, 2.358, 22.538], [5.185, 4.1, 23.024], [1.647, 7.509, 17.124], [6.302, 5.849, 22.734], [3.108, 6.167, 17.386], [2.073, 8.775, 19.72], [8.525, 0.616, 16.828], [1.157, 0.441, 18.923], [9.646, 3.578, 15.49], [10.025, 2.564, 18.478], [8.444, 8.87, 16.745], [10.211, 7.012, 12.931], [5.721, 4.807, 15.51], [1.506, 4.693, 16.988], [4.078, 5.358, 15.765], [6.294, 9.263, 15.66], [4.991, 9.463, 16.804], [6.946, 1.03, 15.265], [2.568, 0.673, 20.634], [1.548, 3.433, 13.24], [3.681, 9.988, 15.985], [10.14, 5.618, 15.916], [3.574, 1.94, 16.062], [6.799, 6.006, 15.562], [4.992, 7.622, 12.4], [3.751, 2.18, 13.615]]}, "structure_after_r2SCAN": {"cell_angstrom": [10.5, 10.5, 30.0], "elements": "O O O O Si O Si O O O O O Si O O Si Si Si O Si Si O O O Si O Si O O Si O O O Si O O O O O Si Si O O Si O O O O O Si Si O O O O O O Si Si O Si O O O Si Si O O Si O O Si O Hf Hf O O O O O O O O O O O O Hf O O Hf Hf O O O Hf Hf O O Hf O Hf Hf O Hf Hf Hf Hf O O Hf O Hf O O O O O O O O O O Hf O O O O Hf Hf Hf Hf O O O O Hf O Hf O O Hf O O Pb O O Pb O V O O O V Pb O Pb O Pb Pb O O O", "tags": "0100111100100001010001101111000100100000111011001000101111110001101011012121122222111221122212221112111211211122221211112111212221121222222121111111111111111111111", "positions_angstrom": [[7.958, 3.794, 7.809], [6.202, 8.485, 10.2], [5.118, 6.359, 5.509], [9.864, 5.05, 6.258], [2.934, 9.623, 9.734], [0.96, 2.777, 10.023], [4.41, 4.481, 10.282], [6.287, 10.05, 12.206], [9.252, 0.925, 7.961], [0.346, 1.408, 5.828], [4.199, 3.945, 11.793], [6.62, 9.999, 7.823], [1.799, 3.466, 8.772], [5.679, 4.941, 7.598], [5.818, 0.955, 5.65], [8.976, 7.87, 12.25], [1.825, 1.175, 6.505], [6.221, 8.464, 11.863], [1.164, 7.209, 6.716], [4.845, 2.131, 6.201], [5.746, 4.946, 5.965], [5.915, 3.968, 9.813], [5.91, 1.994, 11.774], [1.703, 10.051, 6.511], [0.879, 1.26, 10.593], [7.095, 8.628, 18.419], [0.832, 6.405, 11.85], [5.904, 3.584, 13.839], [5.318, 7.782, 7.839], [0.31, 5.913, 7.29], [3.46, 8.271, 6.164], [0.528, 1.285, 12.214], [8.858, 8.914, 8.99], [5.643, 9.071, 8.772], [3.188, 8.602, 10.912], [2.117, 8.838, 8.59], [7.311, 4.863, 5.501], [4.976, 3.59, 5.449], [1.847, 2.175, 7.793], [2.095, 8.552, 6.991], [9.651, 7.547, 9.584], [9.538, 9.406, 12.27], [7.558, 0.588, 10.056], [9.296, 1.217, 6.331], [0.755, 4.82, 11.831], [3.28, 3.843, 9.302], [4.357, 10.012, 9.09], [9.771, 6.56, 8.316], [8.646, 7.192, 10.788], [6.4, 3.652, 8.282], [5.002, 7.804, 6.239], [8.697, 2.614, 5.755], [0.57, 7.299, 10.439], [8.28, 0.032, 5.782], [10.191, 0.319, 10.106], [8.366, 1.239, 12.407], [4.117, 6.086, 10.41], [8.866, 0.029, 9.24], [7.021, 0.862, 11.582], [2.354, 6.745, 12.38], [6.719, 10.214, 6.186], [3.318, 1.574, 5.927], [5.481, 2.404, 7.711], [9.829, 0.463, 14.426], [9.709, 0.428, 12.859], [8.514, 4.124, 6.313], [2.254, 0.476, 10.284], [6.064, 8.851, 5.561], [4.924, 2.849, 12.765], [7.454, 7.871, 12.776], [1.253, 4.799, 8.023], [3.653, 7.193, 11.527], [6.364, 1.886, 22.525], [8.778, 8.81, 20.17], [7.829, 1.884, 23.917], [4.713, 7.35, 17.256], [9.936, 3.667, 20.522], [1.111, 5.387, 22.528], [1.112, 8.891, 22.524], [1.114, 1.89, 22.534], [9.087, 8.9, 22.327], [3.875, 7.14, 24.284], [9.909, 5.476, 18.441], [6.106, 3.323, 16.667], [1.437, 1.243, 16.215], [6.681, 3.632, 24.347], [3.838, 8.901, 22.328], [6.008, 6.856, 18.994], [5.111, 3.433, 20.666], [3.874, 3.638, 24.294], [5.251, 7.135, 22.818], [7.834, 5.384, 23.916], [7.211, 5.107, 19.133], [1.436, 7.139, 24.336], [9.09, 1.888, 22.335], [5.245, 0.137, 22.817], [10.042, 1.517, 16.223], [4.732, 5.219, 18.445], [9.885, 8.601, 18.5], [10.495, 0.14, 22.819], [5.152, 0.2, 20.681], [5.878, 3.577, 18.787], [3.752, 9.048, 20.276], [6.687, 7.135, 24.343], [0.855, 3.856, 18.657], [6.207, 0.294, 18.876], [7.834, 8.888, 23.913], [3.694, 1.909, 20.317], [7.797, 0.03, 20.15], [4.732, 1.85, 18.603], [2.584, 5.387, 23.913], [6.361, 8.886, 22.528], [2.582, 1.888, 23.922], [9.121, 3.639, 24.291], [2.116, 2.676, 19.486], [1.43, 0.137, 24.346], [10.236, 0.127, 20.581], [5.728, 0.286, 16.885], [4.971, 7.362, 20.551], [7.344, 2.187, 19.118], [9.121, 0.136, 24.292], [10.22, 7.062, 20.639], [2.049, 5.478, 19.051], [8.864, 5.517, 20.246], [6.678, 0.137, 24.342], [4.605, 9.462, 18.517], [3.872, 0.14, 24.29], [1.433, 3.641, 24.348], [10.499, 7.14, 22.815], [9.047, 1.742, 20.111], [0.834, 7.11, 18.748], [10.498, 3.636, 22.822], [7.65, 7.157, 20.416], [9.088, 5.39, 22.331], [9.126, 7.141, 24.284], [3.841, 5.384, 22.331], [2.582, 8.891, 23.912], [3.838, 1.892, 22.336], [5.246, 3.633, 22.822], [1.689, 7.082, 16.953], [6.362, 5.383, 22.532], [3.154, 5.753, 17.223], [2.102, 8.323, 19.559], [8.478, 0.255, 16.735], [1.214, -0.0, 18.748], [9.642, 3.231, 15.43], [10.075, 2.125, 18.317], [8.436, 8.504, 16.556], [10.168, 6.981, 12.907], [5.794, 4.459, 15.416], [1.565, 4.276, 16.798], [4.132, 4.97, 15.591], [6.29, 8.858, 15.479], [4.969, 9.034, 16.601], [6.936, 0.693, 15.125], [2.608, 0.217, 20.469], [1.545, 3.341, 13.358], [3.66, 9.565, 15.774], [10.084, 5.299, 15.874], [3.564, 1.511, 15.925], [6.881, 5.655, 15.574], [4.96, 7.603, 12.396], [3.693, 2.096, 13.476]]}, "run_times": ["melt and quench of 2 cells with the learned potential PET-MAD, 64 runs (163 atoms): 3,244 to 5,828 s each on 4 vCPUs (AMD EPYC, Intel Xeon).", "r²SCAN relaxation, 127 runs (163 atoms): 108 to 819 s each on 16 vCPUs (AMD EPYC, Intel Xeon).", "HSE06 single point, 4 runs (163 atoms): 756 to 891 s each on 16 vCPUs (AMD EPYC)."]}